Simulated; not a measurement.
{"formula": "MnRu5", "space_group": "P-62m", "property": "magnetocrystalline anisotropy and orbital moments", "method": {"name": "r²SCAN with spin–orbit coupling, in the projected form, by second variation, summed by tetrahedra", "program": "dft", "known_error": "On 20 ferromagnetic metals in our tests, given their measured structures and orders, it had the measured easy direction for 16 and the anisotropy constant within a factor of two for 10, but another order can reverse its sign. r²SCAN has no unique form for spins that can tilt. On 60 random magnets with small cells, in the DFT code but with smearing, older PAW data and coarser k-meshes, the spin–orbit part in its multicollinear form, which we trust less, differed from the projected form's by a median of 21%, and had the other sign for 6. In the projected form, second variation came within 10% of self-consistent runs for 56 of the 58 of those that had both."}, "notes": ["The anisotropy is for 0 K, and includes the dipolar energy. We haven't tested the orbital moments against measurements.", "An element's sites are numbered as they come in the structure.", "The remaining notes are on the crystal's structure and ground state.", "A non-collinear magnetic order, of which none was calculated, may be lower.", "r²SCAN can give a metal moments that are too large, or that the real one lacks, and can choose the wrong order."], "caution": "The crystal's structure or ground state is in some doubt; see the notes after the results.", "values": {"anisotropy_constant_MJ_per_m3": 0.092, "anisotropy_energy_meV_per_magnetic_atom": 0.046, "easy_axis": "c", "hard_axis": "[120]", "direction_is_clear_of_the_k_point_error": true, "orbital_moments_μB": {"spins along c": {"Mn": 0.032, "Ru1": 0.011, "Ru2": 0.018}, "spins along a": {"Mn": 0.034, "Ru1": 0.013, "Ru2": 0.022}}}, "structure": {"cell": {"a": 4.657, "c": 4.282}, "sites": [["Mn", "1a", 0, 0, 0], ["Ru", "2c", "1/3", "2/3", 0], ["Ru", "3g", 0.3329, 0, 0.5]], "relaxed_in": "r²SCAN", "starting_structure": "a calculated one from the Alexandria database"}, "ground_state": {"method": "r²SCAN", "program": "dft", "energy_above_hull_meV_per_atom": 46, "magnetic_order": "antiferromagnetic"}, "notes_on_the_results": {"notes": ["In the calculated order, spins are parallel out to 4.28 Å, and opposed in 2/3 of the Mn–Mn pairs at 4.66 Å and in 2/3 at 6.33 Å. The real crystal's pattern can be another.", "Spin–orbit coupling is added to the collinear state by second variation. In r²SCAN the spin moments within atomic spheres are Mn ±3.11; Ru1 ±0.16; Ru2 ±0.39 and ±0.19 μB. The magnetic atoms are taken to be those of Mn.", "The easiest direction is c. Spins along a cost 0.046 meV per magnetic atom more, and along [120], the hardest, 0.115. The barrier between the first two is K = 0.092 MJ/m³, to within about 0.042 from the k-points and how they are summed. The order has less symmetry than the crystal, and this is for the domain whose spins are reversed by the shortest step along [110] and kept by that along a.", "In meV per magnetic atom, the energy along a less that along c is made of +0.055 from spin–orbit coupling in second variation with smearing, −0.004 from removing the smearing and −0.005 from the dipolar fields between the atoms (without a sample's shape). Half the change in each element's spin–orbit energy is Mn +0.115, Ru −0.069. That splits what two elements cause together equally between them, and would add up to the first part if second order were exact.", "Orbital moments are means over a site's atoms, projected on orthogonalised (Löwdin) atomic orbitals, in second variation, and positive where parallel to the atom's spin.", "The dipolar part is summed over the spin density of the run without spin–orbit coupling. It leaves out each atom's field on itself, taking an atom to be all the points that lie nearest to it. With touching spheres as the atoms, it would be −0.006 meV per magnetic atom, in place of −0.005.", "In its projected form, r²SCAN sees the spin density only along the direction that is being tested, so a tilt of the spins away from that direction has no exchange field.", "The finest k-mesh has 2,048 points. The directions' energies are summed on it by tetrahedra, which have no smearing but converge more slowly with the k-mesh. The density, the spin and orbital moments and the elements' shares have a Gaussian smearing of 0.1 eV. The PAW data and the cutoff, of 528 eV, are the defaults of the DFT code.", "The remaining notes are on the crystal's structure and ground state.", "In its magnetic order, a distortion shifts atoms by up to 0.01 Å, which is averaged out in the structure that is given."]}, "run_times": {"this_property": ["r²SCAN single point (12 atoms, 256 k-points, spin-polarised): 22 s on 8 vCPUs (Intel Xeon).", "NumPy and SciPy, dipolar sum over the spin density: 3 s on 8 vCPUs (Intel Xeon).", "r²SCAN single point with force-theorem magnetic anisotropy, continued from the converged state (12 atoms, 256 k-points, 2,048-point k-mesh for the non-self-consistent bands, spin-polarised): 6.0 min on 8 vCPUs (Intel Xeon).", "Together these used 51 vCPU-minutes."]}}